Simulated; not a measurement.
{"formula": "KVBr2F4", "space_group": "C2/m", "property": "relaxed structure and formation energy", "method": {"name": "r²SCAN+rVV10", "program": "dft", "known_error": "On layered crystals in our tests, it missed measured formation enthalpies by 0.08 eV per atom and volumes by 1.9% on average; but in 131 F-rich crystals, r²SCAN+rVV10, mostly without a U, made every volume smaller than the measured one, by 6% on average. Its competing phases and elements may have used any of our builds. Put on one zero, their energies agreed within 0.13 meV per atom in nine of ten, but about one magnetic run in fifty ended in another state."}, "notes": ["A learned potential took the relaxation's first steps, and DFT finished it. No distortion of lower symmetry was looked for, except any that an order of spins or orbitals brings, so the crystal may be unstable against one.", "The hull is built from a list of measured and predicted phases of these elements, in the same method. Most of those were relaxed by a learned potential and then loosely by DFT, which in a few left the potential's cell as it was.", "In our tests the cohesive energies of 22 transition metals missed by 0.4 eV per atom on average, and a compound carries its elements' errors in proportion.", "The formation energy is relative to bcc K, bcc V, solid Br₂ and F₂ molecules.", "Our list of phases has no other structure of this formula, so none was compared."], "caution": "Some of these results are doubtful; see the notes after them.", "structure": {"cell": {"a": 10.761, "b": 5.866, "c": 5.652, "beta": 118.41}, "sites": [["K", "2a", 0, 0, 0], ["V", "2d", 0, 0.5, 0.5], ["Br", "4i", 0.3296, 0, 0.6669], ["F", "8j", 0.0984, 0.2837, 0.7384]], "relaxed_in": "r²SCAN+rVV10", "before_relaxation": {"source": "a calculated one, made by putting other elements into a structure from the Materials Project or the Crystallography Open Database and relaxing it with the learned potential PET-OMat", "space_group": "C2/m", "cell": {"a": 12.042, "b": 6.02, "c": 5.825, "beta": 110.72}, "sites": [["K", "2a", 0, 0, 0], ["V", "2d", 0, 0.5, 0.5], ["Br", "4i", 0.3332, 0, 0.65], ["F", "8j", 0.0733, 0.2852, 0.7226]]}}, "values": {"formation_energy_eV_per_atom": -2.406, "energy_above_hull_meV_per_atom": 100, "cohesive_energy_eV_per_atom": 3.95, "band_gap_eV": 1.04, "gap_is_direct": true, "least_direct_gap_eV": 1.04, "density_g_per_cm3": 3.45, "volume_Å3_per_atom": 19.61, "magnetic_order": "none", "dimensions_of_bonding": 3, "is_polar": false, "nearest_neighbours_Å": {"V–F": 1.79, "V–Br": 2.43, "K–F": 2.75}, "neighbours": {"K": "4 F at 2.75 Å and 6 Br (4 at 3.50 and 2 at 3.75 Å)", "V": "4 F at 1.79 Å and 2 Br at 2.43 Å [VF₄Br₂ octahedron]", "Br": "1 V at 2.43 Å and 3 K (2 at 3.50 and 1 at 3.75 Å)", "F": "1 V at 1.79 Å and 1 K at 2.75 Å"}, "lowest_mixture_of_other_formulas": [{"formula": "KVF5", "space_group": "P2_12_12_1", "share_of_atoms": 0.438, "formation_energy_eV_per_atom": -3.247, "structure_is_by_analogy": true}, {"formula": "KBr3", "space_group": "Pnma", "share_of_atoms": 0.25, "formation_energy_eV_per_atom": -1.036, "structure_is_by_analogy": true}, {"formula": "VF3", "space_group": "R-3c", "share_of_atoms": 0.25, "formation_energy_eV_per_atom": -3.305, "structure_is_from": "the Materials Project"}, {"formula": "Br2", "share_of_atoms": 0.062}], "energy_above_that_mixture_meV_per_atom": 100}, "notes_on_the_results": {"notes": ["The crystal's strongest bonds, judged by their lengths, formed layers before its relaxation, and now form a three-dimensional network. A bond that joins them, K–Br, has shortened from 4.44 to 3.75 Å.", "No moments survive from a start with parallel spins.", "The band gap is direct, at the zone-boundary point k = (0, 0, 0.5). The valence bands are as high at a point near k = (0, 0.12, 0.5), to within 0.01 eV. Here k is in the reciprocal axes of the conventional cell.", "At its size, the gap in r²SCAN+rVV10 is typically 20 to 40% too narrow, by our tests, and can be under half the real one."]}, "run_times": {"relaxation_and_ground_state": ["r²SCAN+rVV10 single point (8 atoms, 48 k-points, spin-polarised): 14 s on 4 vCPUs (Intel Xeon).", "r²SCAN+rVV10 relaxation, 2 runs (8 atoms): 12 s (60 k-points, 2 steps) and 23 s (48 k-points, 10 steps) on 4 vCPUs (Intel Xeon).", "r²SCAN+rVV10 relaxation (8 atoms, 245 k-points, 2 steps): 7 s on 16 vCPUs (Intel Xeon).", "r²SCAN+rVV10 single point with band energies (8 atoms, 60 k-points, bands at 113 k-points): 4 s on 16 vCPUs (Intel Xeon).", "r²SCAN+rVV10 single point with band energies (8 atoms, 60 k-points, bands at 21 k-points): 10 s on 4 vCPUs (Intel Xeon).", "Together these used 6.9 vCPU-minutes."]}}